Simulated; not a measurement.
{"formula": "Sc2MgP2", "space_group": "P4/mbm", "property": "electric field gradients and quadrupole couplings", "method": {"name": "r²SCAN", "program": "dft", "known_error": "In our tests on 74 crystals, 83 quadrupole couplings of various elements lay typically 10% from the measured ones, and within 25% four times in five, though small ones can be far off."}, "notes": ["The gradients are for atoms at rest. Vzz is the tensor's principal value of largest size. A coupling is the size of eQVzz/h, for the isotope's tabulated quadrupole moment Q (Stone, IAEA, INDC(NDS)-0833, 2021)."], "caution": "Some of these results are doubtful; see the notes after them.", "values": {"sites": {"Sc": {"Vzz_1e21_V_per_m2": 2.41, "asymmetry": 0.93, "Vzz_axis": "at right angles to c", "isotope": "45Sc", "quadrupole_coupling_size_MHz": 12.8, "highest_NQR_line_MHz": 2.49}, "Mg": {"Vzz_1e21_V_per_m2": -0.81, "asymmetry": 0.0, "isotope": "25Mg", "quadrupole_coupling_size_MHz": 3.88, "highest_NQR_line_MHz": 1.17}, "P": {"Vzz_1e21_V_per_m2": 2.29, "asymmetry": 0.18}}}, "structure": {"cell": {"a": 7.054, "c": 3.572}, "sites": [["Sc", "4g", 0.1538, 0.6538, 0], ["Mg", "2b", 0, 0, 0.5], ["P", "4h", 0.3468, 0.8468, 0.5]], "relaxed_in": "r²SCAN", "starting_structure": "a calculated one from the Alexandria database"}, "ground_state": {"method": "r²SCAN", "program": "dft", "energy_above_hull_meV_per_atom": 129, "magnetic_order": "none"}, "notes_on_the_results": {"notes": ["At Mg and P, a coarser mesh of k-points may change the gradient by up to a quarter, or by 0.04 × 10²¹ V/m² where it is small.", "Where the asymmetry is near 1, Vzz's sign and axis say little."]}, "run_times": {"this_property": ["r²SCAN single point with electric field gradients (10 atoms, 2,160 k-points): 9 s on 16 vCPUs (AMD EPYC).", "r²SCAN single point with electric field gradients (10 atoms, 1,078 k-points): 20 s on 4 vCPUs (AMD EPYC).", "Together these used 3.7 vCPU-minutes."]}}